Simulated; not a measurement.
{"formula": "Ba5Ta4O15", "space_group": "P-3m1", "property": "the gap in a hybrid whose exact exchange follows the crystal's screening at every distance", "method": {"name": "a range-separated dielectric-dependent hybrid, starting from the crystal as relaxed in r²SCAN", "program": "dft", "run_in": "DD-RSH-CAM with spin–orbit coupling", "in_general": "DD-RSH-CAM (Chen et al., 2018, Phys. Rev. Materials 2, 073803) has full exact exchange at short range, and at long range a share 1/ε∞, by r²SCAN. Elements beyond Ni bring spin–orbit coupling, except beside some lanthanides. Zero-point motion is omitted. On 37 semiconductors without O or Cu, at measured cells, its mean error was 0.16 eV, and plain HSE06's 0.22. Many oxides' gaps are 0.5 to 1 eV too wide. The DFT code gives the permittivity, the screening and the levels. Our own scripts fit the range, and find the band edges, taking levels between the k-mesh's points from a like hybrid of shorter range.", "caveats": ["Where a band edge is made of d levels whose shell isn't full, DD-RSH-CAM's gap can be far too wide: by 1 to 3 eV in the monoxides from MnO to NiO (Liu et al., 2020, J. Phys.: Condens. Matter 32, 015502). In our tests it is 0.7 eV too wide in TiO₂, whose shell is empty, and in LiCoO₂, whose cobalt has no moment, it is 6.5 eV where HSE06 gives 4.2."]}, "notes": ["The DFT code calculated the crystal as relaxed in r²SCAN, with no atom moved, and made its orbitals self-consistent in the dielectric-dependent hybrid DD-RSH-CAM. Here its share of exact exchange falls from 100% at short range to 22.8% at long range, and the rest is PBE's. The share is half way down when two electrons are 0.34 Å apart.", "Where a band edge is made of d levels whose shell isn't full, DD-RSH-CAM's gap can be far too wide: by 1 to 3 eV in the monoxides from MnO to NiO (Liu et al., 2020, J. Phys.: Condens. Matter 32, 015502). In our tests it is 0.7 eV too wide in TiO₂, whose shell is empty, and in LiCoO₂, whose cobalt has no moment, it is 6.5 eV where HSE06 gives 4.2."], "values": {"band_gap_by_DD-RSH-CAM_in_eV": 5.55, "excess_of_the_least_direct_gap_over_the_band_gap_by_DD-RSH-CAM_in_eV": 0.01, "electronic_permittivity_by_r²SCAN": 4.39, "inverse_range_of_the_screening_in_Å⁻¹": 1.41}, "structure": {"cell": {"a": 5.8, "c": 11.85}, "sites": [["Ba", "1a", 0, 0, 0], ["Ba", "2d", "1/3", "2/3", 0.2114], ["Ba", "2d", "1/3", "2/3", 0.5681], ["Ta", "2c", 0, 0, 0.3137], ["Ta", "2d", "1/3", "2/3", 0.8962], ["O", "3e", 0.5, 0, 0], ["O", "6i", 0.1633, 0.8367, 0.3859], ["O", "6i", 0.1689, 0.8311, 0.8093]], "relaxed_in": "r²SCAN", "starting_structure": "a measured one from the Crystallography Open Database"}, "notes_on_the_results": {"notes": ["The share at long range is the inverse of the electronic permittivity, which by perturbation theory in r²SCAN is 4.39, the mean of the principal values 4.09, 4.55 and 4.55.", "The inverse range, μ = 1.41 Å⁻¹, is fitted to the screening, as calculated at 1432 wavevectors in the random-phase approximation on r²SCAN's bands.", "Band gap in DD-RSH-CAM, with spin–orbit coupling: 5.55 eV, indirect, from A to Γ. At their nearest, the two edges' k-points lie 0.27 Å⁻¹ apart. The least direct gap is 5.56 eV, at A. Without the coupling the band gap is 5.64 eV. The change that the coupling makes was found on a coarser k-mesh."]}, "run_times": {"this_calculation": ["r²SCAN DFPT permittivity and Born charges with their ground state (24 atoms, 36 k-points, further k-points of its own for the field's response): 17 s on 16 vCPUs (AMD EPYC).", "RPA@r²SCAN dielectric matrix at one q-point with its ground state (24 atoms, 4 k-points, 1,440 empty bands, 150 eV screening cutoff): 47 s on 16 vCPUs (AMD EPYC).", "DD-RSH-CAM single point, 2 runs (24 atoms): 30 s (18 k-points) and 75 s (36 k-points) on 16 vCPUs (AMD EPYC).", "DD-RSH-CAM's screened stand-in single point with band energies, 2 runs (24 atoms): 48 s (18 k-points, bands at 2 k-points) and 78 s (36 k-points, bands at 3 k-points) on 16 vCPUs (AMD EPYC).", "DD-RSH-CAM+SOC single point (24 atoms, 18 k-points): 5.7 min on 16 vCPUs (AMD EPYC).", "Together these used 2.8 vCPU-hours."]}}